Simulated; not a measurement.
{"formula": "SrLaNi2Ge4", "space_group": "Amm2", "property": "optical response and colour of a metal", "method": {"name": "r²SCAN", "program": "dft", "known_error": "In our tests on 21 metals, its reflectance near 633 nm missed the measured one by 4 percentage points in the median, but by 19 to 28 in copper, TiN and AuAl₂, and in an earlier test by 38 in VN."}, "notes": ["The spectrum is that of independent particles, without local fields or spin–orbit coupling. The free electrons' damping isn't calculated, but taken as 0.1 eV. The transitions between bands are smeared by 0.1 eV, and their lifetimes, which would smooth peaks and dips, are left out.", "A reflectance is a flat surface's at normal incidence, and the colour is that of its mirror reflection in daylight. They and ε are means over polarisations. The film is free-standing and has that mean ε, and the sunlight is AM1.5G. The sphere is far smaller than the wavelength, and a value for a range is a mean over photon energy. The dip is the lowest clear local minimum from 390 to 750 nm, and its place is only rough.", "r²SCAN misplaces the f levels of La, so the transitions from or to them are unreliable.", "The lowest plasmon is taken as the first energy at which ε₁ rises through zero with an ε₂ under 2, or under 5 if that zero is sharp. The strongest peak of energy loss can lie far higher. Over 8 eV ε₁ often grazes zero, so the plasmon can be many eV wide, and another zero could have counted. Its energy hasn't been tested against measurement."], "values": {"unscreened_plasma_energy_of_free_electrons_eV": 4.35, "least_unscreened_plasma_energy_over_polarisations_eV": 3.1, "polarisation_of_plasmon_and_onset": "along a", "lowest_plasmon_eV": 14.65, "interband_onset_eV": null, "reflectance_percent": {"450 nm": 40, "550 nm": 44, "633 nm": 44, "650 nm": 44}, "permittivity_at_633_nm": {"ε1": 1.9, "ε2": 13}, "dip_in_reflectance": {"wavelength_nm": 460, "reflectance_percent": 40}, "interband_ε2": {"0.5 eV": 47, "0.75 eV": 33, "1 eV": 21, "1.25 eV": 17, "1.5 eV": 15, "2 eV": 13, "3 eV": 12, "5 eV": 8.2}, "colour_CIELAB": {"L*": 72, "a*": 0, "b*": 4, "C*": 4}, "sunlight_absorbed_by_an_opaque_piece_percent": 47, "daylight_through_a_10_nm_film_percent": 34, "width_of_hyperbolic_range_eV": 0.0, "absorption_of_a_small_sphere_in_water_um2_per_um3": {"400 to 700 nm": 17, "700 to 1350 nm": 8.4}, "mean_interband_ε2_from_800_to_2500_nm": 24}, "structure": {"cell": {"a": 4.209, "b": 4.35, "c": 17.049}, "sites": [["Sr", "2a", 0, 0, 0], ["La", "2b", 0.5, 0, 0.2172], ["Ni", "2a", 0, 0, 0.7883], ["Ni", "2b", 0.5, 0, 0.4233], ["Ge", "2a", 0, 0, 0.3576], ["Ge", "2a", 0, 0, 0.6507], ["Ge", "2b", 0.5, 0, 0.5641], ["Ge", "2b", 0.5, 0, 0.8566]], "relaxed_in": "r²SCAN", "starting_structure": "a calculated one from the Open Quantum Materials Database"}, "ground_state": {"method": "r²SCAN", "program": "dft", "energy_above_hull_meV_per_atom": 1, "magnetic_order": "none"}, "notes_on_the_results": {"notes": ["The free electrons' plasma energy is 4.35 eV (5.1 along a, 4.6 along b and 3.1 along c). The plasmon is given for light polarised along a, where the crystal conducts best. That polarisation's ε₁ first rises through zero at 1.91 eV, but with an ε₂ of 13 that is too damped to count as a plasmon. The lowest zero that is sharp, or has little loss, is the plasmon at 14.65 eV.", "For light polarised along a, the ε₂ of the transitions between bands is already over 1 at 0.3 eV, the lowest energy that is looked at, so no onset is given. A clear window, in which it stays under 1 just above the plasmon, is looked for only where the plasmon lies under 5 eV.", "At 633 nm, depending on the polarisation, it reflects 46% along a, 39% along b and 46% along c, a contrast of 7 points.", "The absorption of a small sphere of it in water has no strong, clear peak between 0.5 and 5 eV, but rises to 59 μm² per μm³ by 5 eV. The sphere's plasmon needs ε₁ near −3.5 and a small ε₂.", "From 3.65 eV to 4.28 eV, ε₁ is negative for one polarisation and positive for another, and that is the widest of several such stretches. But to count as hyperbolic it has to be larger in size than ε₂ in both, and no such range is 0.05 eV wide. Within that stretch it comes nearest at 4.13 eV, where ε is −1.8 + 12i along a, 1.8 + 13i along b and −0.31 + 11i along c."]}, "run_times": {"this_property": ["r²SCAN single point with independent-particle optics (8 atoms, 384 k-points, 192-point k-mesh for the optics, 131 bands, k·p interpolation between the k-points): 2.4 min on 4 vCPUs (AMD EPYC)."]}}